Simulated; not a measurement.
{"formula": "CsCeCdSe3", "space_group": "Cmcm", "property": "relaxed structure and ground state", "method": {"name": "r²SCANh", "program": "dft", "in_general": "The crystal is relaxed with density functional theory in a plane-wave PAW code, using r²SCANh, a hybrid of r²SCAN with a tenth of exact exchange, with spin. DFT starts from a learned potential's guess (PET-MAD or PET-OMat) where that lies near the starting structure, and from the starting structure too where the guess goes far. A few collinear magnetic orders are tried wherever a moment survives, and the relaxation keeps the starting symmetry unless such an order lowers it. All this is at 0 K, for perfectly ordered crystals, without zero-point energy, spin–orbit coupling, a Hubbard U or long-range dispersion forces. Here r²SCAN relaxes each crystal first and searches its magnetic orders. r²SCANh then relaxes it again on a coarser k-mesh, and its energy is corrected to the usual mesh by the change that r²SCAN shows between the two. That leaves an error of about 2 meV per atom in an insulator, and up to 20 in a metal. Where both functionals give a crystal no moments and a gap of over 0.15 eV, and r²SCAN shows that the coarser mesh displaces its structure, that is corrected in the same way.", "caveats": ["Elemental Ce has several states of the f electrons in r²SCANh, and we haven't checked that the lowest is found. So a formation energy is less sure than usual."]}, "notes": ["Ce's 4f electrons are in the valence. Functionals often place such levels poorly, and we haven't tested r²SCANh on them.", "Elemental Ce has several states of the f electrons in r²SCANh, and we haven't checked that the lowest is found. So a formation energy is less sure than usual."], "values": {"volume_Å3_per_atom": 34.05, "density_g_per_cm3": 5.06, "formation_energy_eV_per_atom": -1.722, "band_gap_eV": 2.72, "least_direct_gap_eV": 2.72, "magnetic_order": "antiferromagnetic", "net_spin_moment_μB_per_formula_unit": 0.0, "largest_atomic_spin_moment_μB": 1.02}, "structure": {"cell": {"a": 4.427, "b": 16.016, "c": 11.526}, "sites": [["Cs", "4c", 0, 0.2573, 0.25], ["Ce", "4a", 0, 0, 0], ["Cd", "4c", 0, 0.5388, 0.25], ["Se", "4c", 0, 0.9406, 0.25], ["Se", "8f", 0, 0.3793, 0.5547]], "relaxed_in": "r²SCANh", "starting_structure": "a measured one from the Crystallography Open Database", "before_relaxation": {"space_group": "Cmcm", "cell": {"a": 4.388, "b": 15.758, "c": 11.424}, "sites": [["Cs", "4c", 0, 0.2578, 0.25], ["Ce", "4a", 0, 0, 0], ["Cd", "4c", 0, 0.5401, 0.25], ["Se", "4c", 0, 0.9396, 0.25], ["Se", "8f", 0, 0.3764, 0.5535]]}}, "measured": ["Measured at 153 K: a = 4.388 Å, b = 15.758 Å and c = 11.424 Å (Mitchell et al., Inorganic Chemistry, 2003; COD 4313789). The relaxed volume is 3.5% larger. In the measured cell, the relaxed fractional coordinates put every atom within 0.05 Å of its measured place."], "notes_on_the_results": {"notes": ["Relaxed CsCeCdSe₃: space group Cmcm, 12 atoms in the primitive cell, 34.05 Å³ per atom, 5.06 g/cm³", "Neighbours: Cs has 8 Se (2 at 3.68, 4 at 3.84 and 2 at 4.02 Å). Ce has 6 Se (4 at 3.01 and 2 at 3.03 Å) [CeSe₆ octahedron, angles 85 to 95°]. Cd has 4 Se (2 at 2.61 and 2 at 2.72 Å) [CdSe₄ tetrahedron, angles 107 to 120°]. Se1 has 2 Cd at 2.72 Å (109° apart), 2 Ce at 3.03 Å and 2 Cs at 3.68 Å. Se2 has 1 Cd at 2.61 Å, 2 Ce at 3.01 Å and 3 Cs (2 at 3.84 and 1 at 4.02 Å). The shortest Ce–Cd distance is 3.69 Å.", "Formation energy: −1.722 eV per atom, from bcc Cs (space group Im-3m), double hcp Ce (space group P6_3/mmc, ferrimagnetic in the lowest state that our search found in r²SCANh; r²SCANh puts this form 228 meV per atom lower than fcc Ce), hcp Cd (space group P6_3/mmc) and trigonal Se (space group P3_121).", "Magnetism: antiferromagnetic, with no net moment. Spins are opposed in all of the Ce–Ce pairs at 4.43 Å and in all at 5.76 Å. The spins form alternating (112) layers, 3.4 Å apart. The pairs that Se bridges at over 140° are Ce–Se–Ce at 5.76 Å (143°), all opposed. The moments within atomic spheres, whose radii are about 0.4 of each atom's shortest bond and so grow with it, are Ce ±1.02 μB. r²SCAN searched the magnetic orders from ten collinear starts, and its best with opposed spins was then relaxed in r²SCANh, as were parallel spins. In r²SCANh it lies 0.8 meV per Ce below them, which is too little to rank them. In r²SCAN itself, the best order with opposed spins lies 1.1 meV per Ce below parallel spins.", "r²SCAN had relaxed the crystal to 34.06 Å³ per atom.", "Band gap (r²SCANh): 2.72 eV, direct. That is in the zone of the magnetic cell, which is twice as large as the crystal's primitive cell and folds its bands. On this structure r²SCAN's gap is 1.10 eV, and direct."]}, "run_times": {"this_calculation": ["r²SCAN single point, 7 runs: from 37 s (12 atoms, 16 k-points, spin-polarised) to 2.0 min (12 atoms, 48 k-points, spin-polarised, light settings) on 4 vCPUs, summing to 8.7 min.", "r²SCAN single point, 13 runs (spin-polarised): from 17 s (24 atoms, 24 k-points, light settings) to 2.2 min (24 atoms, 72 k-points) on 16 vCPUs, summing to 11 min.", "r²SCAN relaxation (12 atoms, 81 k-points, spin-polarised, 6 steps): 2.8 min on 16 vCPUs (AMD EPYC).", "r²SCANh single point, 2 runs (24 atoms, 8 k-points, spin-polarised): 13 to 16 min each on 32 vCPUs (Intel Xeon).", "r²SCANh single point, 2 runs (12 atoms, 16 k-points, spin-polarised): 3.7 to 7.6 min each on 16 vCPUs.", "PBEsol+U single point, 4 runs (spin-polarised): from 17 s to 3.0 min (both of those: 12 atoms, 10 k-points) on 4 vCPUs, summing to 4.9 min.", "PBEsol+U search for the lowest filling of the orbitals, 2 runs (spin-polarised, light settings): 50 s (12 atoms, 10 k-points) and 2.1 min (24 atoms, 4 k-points) on 4 vCPUs (Intel Xeon).", "r²SCANh relaxation (24 atoms, 8 k-points, spin-polarised, 4 steps): 31 min on 32 vCPUs (Intel Xeon).", "r²SCANh relaxation (12 atoms, 16 k-points, spin-polarised, 4 steps): 13 min on 16 vCPUs (Intel Xeon).", "r²SCANh relaxation, with its SCF unconverged (12 atoms, 16 k-points, spin-polarised): 68 s on 16 vCPUs (AMD EPYC).", "r²SCAN single point with band energies, 2 runs (24 atoms, 60 k-points, spin-polarised): 95 s (bands at 30 k-points) and 2.6 min (bands at 63 k-points) on 16 vCPUs (AMD EPYC).", "r²SCANh single point with band energies (24 atoms, 8 k-points, bands at 2 k-points, spin-polarised): 8.0 min on 32 vCPUs (AMD EPYC).", "Together these used 49 vCPU-hours."]}}